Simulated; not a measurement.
{"formula": "CaSn(AsO4)2", "space_group": "C2/m", "property": "Seebeck coefficient against doping and temperature", "of": {"carriers": "holes"}, "method": {"name": "Boltzmann equation at a constant relaxation time, on HSE06's bands with spin–orbit coupling, as our own script fitted them to its levels and r²SCAN's", "program": "The DFT code and BoltzTraP2 26.3.1", "known_error": "In our only tests with gaps over 1 eV in r²SCAN, on three oxides and TiCoSb, whose gaps reach 2.2 eV, it fell short of all 14 measured coefficients, typically by a third."}, "notes": ["BoltzTraP2 interpolated the bands from 261 k-points that symmetry leaves distinct, and misses further points near the edges by about 1 meV.", "Each mass is that of one parabolic band with as many holes and the same conductivity or Seebeck coefficient.", "While one sign of carrier conducts, the coefficient depends on how the relaxation time changes with energy, and not on its length. The second set of values has scattering in proportion to the density of states, which in doped crystals missed measurements by more, nearly always falling short, and sometimes had the wrong sign.", "Doping only moves the Fermi level in the static crystal's bands, which is crude at 10²¹ per cm³. Phonon drag and polarons are left out, and whether the crystal can be so doped or so heated isn't calculated.", "The remaining notes are on the crystal's structure and ground state.", "The gap in r²SCAN is typically 20 to 30% too narrow, by our tests."], "caution": "Some of these results are doubtful; see the notes after them.", "values": {"net_doping_per_cm3": [1e+18, 1e+19, 1e+20, 1e+21], "seebeck_coefficient_microvolt_per_K": {"300 K": [677, 480, 286, 113], "600 K": [754, 556, 358, 164], "900 K": [787, 588, 390, 192]}, "seebeck_coefficient_with_scattering_by_density_of_states_microvolt_per_K": {"300 K": [593, 396, 209, 82], "600 K": [714, 516, 321, 150], "900 K": [773, 574, 377, 191]}, "seebeck_coefficient_by_axis_microvolt_per_K": {"best conducting": {"300 K": [689, 491, 298, 125], "600 K": [769, 571, 373, 179], "900 K": [801, 603, 404, 206]}, "second": {"300 K": [659, 461, 267, 84], "600 K": [713, 515, 316, 112], "900 K": [733, 535, 336, 129]}, "third": {"300 K": [623, 425, 232, 71], "600 K": [699, 501, 303, 110], "900 K": [740, 543, 345, 151]}}, "conductivity_over_relaxation_time_1e18_per_ohm_m_s": {"300 K": [0.011, 0.11, 1.1, 9.4], "600 K": [0.0088, 0.088, 0.87, 8.0], "900 K": [0.0075, 0.075, 0.75, 7.0]}, "conductivity_over_relaxation_time_by_axis_1e18_per_ohm_m_s": {"best conducting": {"300 K": [0.022, 0.22, 2.2, 20], "600 K": [0.019, 0.19, 1.9, 18], "900 K": [0.018, 0.18, 1.8, 17]}, "second": {"300 K": [0.01, 0.1, 0.98, 7.5], "600 K": [0.0064, 0.064, 0.63, 5.0], "900 K": [0.0044, 0.044, 0.43, 3.5]}, "third": {"300 K": [0.0012, 0.012, 0.11, 0.59], "600 K": [0.00061, 0.006, 0.058, 0.42], "900 K": [0.0004, 0.004, 0.039, 0.31]}}, "fermi_level_below_the_valence_band_top_eV": {"300 K": [-0.14, -0.08, -0.01, 0.07], "600 K": [-0.34, -0.22, -0.1, 0.04], "900 K": [-0.55, -0.37, -0.19, 0.01]}, "conductivity_mass_in_electron_masses": {"300 K": [2.5, 2.5, 2.6, 3.0], "600 K": [3.2, 3.2, 3.2, 3.5], "900 K": [3.7, 3.7, 3.8, 4.0]}, "seebeck_mass_in_electron_masses": {"300 K": [4.2, 4.2, 4.2, 4.2], "600 K": [3.8, 3.8, 3.7, 3.5], "900 K": [3.2, 3.2, 3.2, 3.0]}, "highest_power_factor_over_relaxation_time_1e10_W_per_m_K2_s": {"300 K": 13, "600 K": 22, "900 K": 26}, "doping_at_that_power_factor_per_cm3": {"300 K": 5e+20, "600 K": 8e+20, "900 K": 1e+21}, "seebeck_coefficient_at_that_power_factor_microvolt_per_K": {"300 K": 160, "600 K": 180, "900 K": 192}, "gap_of_these_bands_eV": 4.31}, "structure": {"cell": {"a": 8.125, "b": 5.541, "c": 7.226, "beta": 91.38}, "sites": [["Ca", "2a", 0, 0, 0], ["Sn", "2c", 0, 0, 0.5], ["As", "4i", 0.3638, 0, 0.7288], ["O", "4i", 0.2466, 0, 0.5331], ["O", "4i", 0.2788, 0, 0.9328], ["O", "8j", 0.0157, 0.2465, 0.2842]], "relaxed_in": "r²SCAN", "starting_structure": "a calculated one, made by putting other elements into a structure from the Materials Project or the Crystallography Open Database and relaxing it with the learned potential PET-OMat"}, "ground_state": {"method": "r²SCAN", "program": "dft", "energy_above_hull_meV_per_atom": 36, "magnetic_order": "none"}, "notes_on_the_results": {"notes": ["The bands are r²SCAN's, corrected by a fit to HSE06's own levels at 47 k-points. Near the edges the fit misses a point that is left out of it by about 2 meV, on average.", "The bands have a gap of 4.31 eV, against a gap of 3.18 eV in r²SCAN with spin–orbit coupling.", "Within 0.3 eV of their top, the valence bands have maxima at the zone-boundary point k = (0, 0, 0.5) (one valley). Here k is in the reciprocal axes of the conventional cell. Valleys with a barrier of under 15 meV between them count as one.", "The values without an axis are for grains of all orientations side by side. In so low a symmetry the axes are the conductivity's principal ones, which are found anew at each doping and temperature. It can conduct under 5% as well along the third as it does at best, so the coefficient there is of little use.", "The highest power factor is sought among the dopings of 10¹⁷ to 10²¹ per cm³ that give the coefficient the carriers' own sign, and leave the Fermi level within 0.5 eV of the gap. At 900 K it is still rising at one of those limits."]}, "run_times": {"this_property": ["r²SCAN+SOC single point with band energies, 6 runs (12 atoms, 64 k-points): from 10 s (bands at 11 k-points) to 32 s (bands at 72 k-points) on 16 vCPUs (Intel Xeon), summing to 2.1 min.", "Gaussian-process model of a hybrid's correction to the bands, 3 runs: 1 to 2 s each on 4 vCPUs (AMD EPYC), summing to 5 s.", "HSE06+SOC single point with band energies, 2 runs (12 atoms, 24 k-points, light settings): 63 s (bands at 20 k-points) and 64 s (bands at 16 k-points) on 16 vCPUs (Intel Xeon).", "BoltzTraP2, band interpolation and Boltzmann transport (12 atoms, 7 bands, 261 irreducible k-points): 5 s on 4 vCPUs (AMD EPYC).", "BoltzTraP2, band interpolation and search for valleys (12 atoms, 7 bands, 261 irreducible k-points): 3 s on 4 vCPUs (AMD EPYC).", "Together these used 68 vCPU-minutes."]}}